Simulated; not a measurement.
{"material": "amorphous SiO₂/largely crystalline HfO₂ with an oxide layer of 50% Be and 50% Ra", "family": "dipole layers between amorphous silica and largely crystalline hafnia", "design": {"dopant": "Ra", "codopant": "Be", "share": 50}, "added_cations_1e14_per_cm2": {"Be": 3.63, "Ra": 3.63}, "method": "Learned potentials made this structure. NEP89 quenched the two films, and PET-MAD relaxed them, and then, with every mass set to 25 u, melted the middle of the stack at 5000 K, held it at 3200 K for 4.5 ps, cooled it to 1400 K in 9 ps and then to 100 K, and relaxed it. r²SCAN at 500 eV (PAW, Γ point, dipole correction) then relaxed it for up to 12 steps, towards 0.12 eV/Å. Atoms tagged 0 stayed where the potentials put them, and those tagged 2 moved as one body. The undoped stacks' and crystalline oxides' values were calculated beforehand in the DFT code, with the same PAW files. A threshold shift is the vacuum step of a blank, which is the same stack with a layer of HfO₂, less this stack's.", "check_against_measurements": "This method missed its check: for six elements, differences between mean shifts were 0.32 V off, where 0.25 was allowed and predicting no change gives 0.44. That supports a large change's direction, and not its size. The other quantities are unchecked. No measured shift was compared for Be. No measured shift was compared for Ra.", "limits": "There is no silicon channel, gate metal or fixed charge, and the layer was put at the interface by hand. The potentials have no explicit long-range electrostatics. PET-MAD's energies favour large dipoles more than r²SCAN's do, so it probably exaggerates differences between layers. The slab's free faces can set its gap. The melt's height is fixed by an assumed volume for each oxide, which the added thickness mostly repeats.", "note": "This is one small glass. Its step scatters from glass to glass by 0.6 to 1.2 V, depending on the layer, so only the mean of many is a prediction. A state's shares are as the DFT code divides it among the atoms, and another division would give other shares.", "zero_of_the_shifts": "The blank only adds HfO₂ to HfO₂, which should shift nothing, yet its vacuum step lies 0.26 ± 0.05 V from that of the stack with no layer, for an unknown cause. So the zero of these shifts is unsure by about that much, and those from the blank were mostly more negative than the measured ones.", "threshold_shift_of_all_cells_V": {"mean": -0.628, "standard_error": 0.077, "cells": 128, "mean_from_the_stack_with_no_layer": -0.363}, "r2SCAN": {"vacuum_step_hafnia_less_silica_eV": -1.952, "slab_gap_eV": 3.458, "highest_filled_state_shares": {"Si": 0.02, "O": 0.96, "Hf": 0.0, "Be": 0.0, "Ra": 0.02}, "lowest_empty_state_shares": {"Si": 0.0, "O": 0.44, "Hf": 0.56, "Be": 0.0, "Ra": 0.0}, "threshold_shift_V": -0.13, "largest_force_left_eV_per_angstrom": 0.227, "dopants": {"Be": {"effective_coordination_number": 3.09, "oxygen_bond_angstrom": 1.545, "share_of_its_oxygens_on_Si": 0.82, "share_of_its_oxygens_on_Hf": 0.18}, "Ra": {"effective_coordination_number": 6.19, "oxygen_bond_angstrom": 2.857, "share_of_its_oxygens_on_Si": 0.41, "share_of_its_oxygens_on_Hf": 0.64}}, "Si_O_Si_bridges": 42, "oxygens_on_one_Si": 12, "O_O_bonds": 0}, "structure_from_the_learned_potentials": {"cell_angstrom": [10.5, 10.5, 29.0], "elements": "Si Si Si O O Si O Si O O O O O Si O Si O Si O O O Si O O Si O O O O O Si Si Si O Si Si O Si O O O O Si O Si O O O O O Si Si O O O Si Si O O O Si O O Si O O O O O O O O Hf O O O Hf O O O O O O O O O O O Hf Hf O O O O Hf O Hf Hf Hf Hf Hf O O O O Hf O Hf O Hf Hf O O O O Hf O O Hf O Hf Hf Hf O O Hf Hf O Hf Hf O O O O Hf O O O O O O O O O Be Be O O O O O O O Ra Ra Be O Ra Be Ra", "tags": "1000001001111010101000100000111111001100000110100011111111101111011010001222122122122221111112211121212112121222112111222112211122122121112212211111111111111111", "positions_angstrom": [[4.303, 6.357, 12.062], [4.351, 6.326, 8.956], [2.448, 8.462, 8.108], [2.838, 4.144, 6.267], [7.627, 9.33, 5.41], [5.653, 1.527, 7.857], [5.138, 0.78, 9.176], [7.677, 0.293, 6.104], [6.146, 0.677, 6.538], [10.466, 4.778, 12.989], [7.722, 1.179, 14.056], [3.861, 6.298, 10.506], [5.029, 9.626, 13.724], [7.079, 5.138, 6.21], [8.428, 10.416, 11.866], [1.261, 4.443, 6.517], [1.967, 3.844, 10.48], [0.442, 7.311, 6.458], [4.157, 9.816, 11.082], [1.574, 8.473, 6.724], [0.241, 3.421, 5.716], [9.214, 2.897, 6.032], [8.048, 4.836, 12.251], [8.537, 1.519, 5.373], [8.112, 7.9, 6.04], [5.745, 7.101, 8.798], [7.882, 7.853, 7.661], [10.353, 6.924, 7.909], [9.883, 3.967, 10.422], [0.494, 10.071, 11.349], [0.101, 7.542, 9.408], [9.561, 10.125, 10.671], [6.914, 5.471, 11.254], [0.523, 6.177, 10.225], [7.291, 6.694, 8.65], [4.309, 4.074, 6.946], [2.486, 10.0, 13.143], [7.941, 1.373, 12.437], [3.362, 9.729, 8.455], [4.557, 2.524, 7.258], [8.149, 4.062, 5.648], [8.451, 0.153, 7.522], [8.473, 1.536, 8.39], [9.464, 8.581, 10.011], [3.768, 0.146, 9.73], [7.405, 5.312, 7.802], [1.442, 8.426, 9.368], [3.285, 7.091, 8.022], [7.002, 2.208, 8.46], [9.685, 7.836, 5.605], [3.866, 9.367, 12.612], [9.42, 4.041, 11.964], [7.78, 6.367, 10.163], [3.696, 5.2, 13.018], [9.298, 2.454, 12.464], [0.384, 4.389, 14.559], [2.608, 2.471, 11.111], [9.212, 0.934, 9.727], [1.552, 1.905, 12.249], [4.376, 4.826, 8.38], [3.382, 4.737, 14.588], [6.01, 4.328, 10.659], [5.938, 6.438, 12.174], [0.746, 4.597, 9.739], [0.984, 4.418, 8.137], [2.63, 1.261, 9.988], [4.105, 2.647, 11.596], [9.368, 2.627, 7.63], [6.69, 2.091, 11.845], [7.318, 6.586, 5.475], [1.026, 5.926, 5.88], [5.529, 4.662, 6.02], [3.079, 9.973, 19.459], [3.865, 6.471, 21.804], [6.353, 1.225, 23.563], [3.866, 9.971, 21.806], [7.001, 3.207, 19.375], [6.395, 6.472, 21.606], [1.148, 6.467, 21.627], [5.258, 4.467, 20.018], [6.352, 4.723, 23.561], [3.553, 1.217, 23.624], [4.899, 1.205, 20.061], [8.792, 8.219, 23.627], [1.107, 4.718, 23.584], [6.352, 8.228, 23.556], [9.122, 2.964, 21.812], [8.393, 3.032, 17.831], [9.088, 0.897, 18.126], [4.049, 2.996, 19.378], [7.143, 8.384, 18.914], [10.446, 4.714, 19.963], [7.905, 5.004, 19.394], [6.394, 9.978, 21.602], [2.404, 6.468, 23.207], [9.718, 4.902, 15.577], [1.45, 6.15, 19.618], [7.928, 8.502, 16.822], [10.24, 1.216, 22.107], [9.16, 0.197, 15.027], [7.645, 9.969, 23.191], [2.524, 1.646, 19.395], [1.149, 9.969, 21.626], [4.495, 10.13, 18.072], [2.59, 4.457, 19.388], [2.404, 2.967, 23.207], [4.768, 8.629, 20.045], [10.237, 4.716, 22.109], [7.637, 0.06, 16.79], [7.645, 6.469, 23.194], [2.404, 9.968, 23.208], [9.122, 9.967, 21.81], [10.162, 7.658, 19.922], [8.592, 6.693, 17.636], [6.397, 2.967, 21.604], [0.947, 2.881, 19.482], [0.554, 2.82, 14.555], [7.437, 1.148, 19.386], [7.645, 2.966, 23.193], [3.552, 8.218, 23.623], [4.984, 4.721, 22.088], [9.625, 4.754, 17.565], [8.309, 6.912, 19.68], [1.149, 2.963, 21.625], [3.868, 2.97, 21.808], [0.769, 8.415, 17.681], [6.076, 10.086, 19.34], [2.385, 7.886, 19.092], [4.982, 8.222, 22.085], [4.985, 1.221, 22.087], [0.574, 3.393, 17.65], [1.108, 8.22, 23.584], [8.791, 4.716, 23.625], [0.16, 0.452, 13.745], [10.238, 8.219, 22.109], [5.483, 2.979, 17.995], [10.18, 1.387, 19.837], [9.514, 9.365, 17.943], [1.109, 1.22, 23.584], [8.795, 1.215, 23.626], [0.698, 6.232, 17.799], [9.122, 6.468, 21.815], [3.551, 4.72, 23.622], [6.104, 8.192, 15.996], [1.278, 0.286, 12.449], [5.554, 2.98, 11.262], [8.949, 8.724, 15.121], [1.784, 5.198, 14.813], [4.391, 5.504, 15.582], [3.632, 7.734, 12.645], [1.35, 8.55, 15.879], [3.626, 3.155, 14.808], [10.128, 1.09, 16.452], [4.675, 6.686, 17.822], [2.312, 0.963, 15.736], [5.569, 8.843, 14.815], [1.649, 10.132, 18.142], [0.743, 7.792, 13.526], [0.322, 2.003, 13.268], [6.183, 3.185, 15.242]]}, "structure_after_r2SCAN": {"cell_angstrom": [10.5, 10.5, 29.0], "elements": "Si Si Si O O Si O Si O O O O O Si O Si O Si O O O Si O O Si O O O O O Si Si Si O Si Si O Si O O O O Si O Si O O O O O Si Si O O O Si Si O O O Si O O Si O O O O O O O O Hf O O O Hf O O O O O O O O O O O Hf Hf O O O O Hf O Hf Hf Hf Hf Hf O O O O Hf O Hf O Hf Hf O O O O Hf O O Hf O Hf Hf Hf O O Hf Hf O Hf Hf O O O O Hf O O O O O O O O O Be Be O O O O O O O Ra Ra Be O Ra Be Ra", "tags": "1000001001111010101000100000111111001100000110100011111111101111011010001222122122122221111112211121212112121222112111222112211122122121112212211111111111111111", "positions_angstrom": [[4.346, 6.408, 12.038], [4.351, 6.326, 8.956], [2.448, 8.462, 8.108], [2.838, 4.144, 6.267], [7.627, 9.33, 5.41], [5.653, 1.527, 7.857], [5.176, 0.753, 9.161], [7.677, 0.293, 6.104], [6.146, 0.677, 6.538], [10.532, 4.868, 12.898], [7.794, 1.278, 14.033], [3.86, 6.321, 10.498], [5.121, 9.632, 13.634], [7.079, 5.138, 6.21], [8.503, 10.48, 11.878], [1.261, 4.443, 6.517], [1.997, 3.906, 10.446], [0.442, 7.311, 6.458], [4.194, 9.817, 11.029], [1.574, 8.473, 6.724], [0.241, 3.421, 5.716], [9.214, 2.897, 6.032], [8.074, 4.896, 12.251], [8.537, 1.519, 5.373], [8.112, 7.9, 6.04], [5.745, 7.101, 8.798], [7.882, 7.853, 7.661], [10.353, 6.924, 7.909], [9.878, 4.011, 10.379], [0.555, 10.095, 11.288], [0.092, 7.562, 9.399], [9.604, 10.16, 10.657], [6.955, 5.535, 11.24], [0.528, 6.21, 10.223], [7.291, 6.694, 8.65], [4.309, 4.074, 6.946], [2.568, 10.071, 13.071], [7.995, 1.45, 12.408], [3.362, 9.729, 8.455], [4.557, 2.524, 7.258], [8.149, 4.062, 5.648], [8.451, 0.153, 7.522], [8.473, 1.536, 8.39], [9.47, 8.612, 10.006], [3.789, 0.157, 9.701], [7.405, 5.312, 7.802], [1.438, 8.433, 9.356], [3.285, 7.091, 8.022], [7.002, 2.208, 8.46], [9.685, 7.836, 5.605], [3.924, 9.393, 12.566], [9.451, 4.112, 11.933], [7.834, 6.406, 10.145], [3.814, 5.23, 12.988], [9.357, 2.528, 12.429], [0.494, 4.478, 14.46], [2.669, 2.525, 11.015], [9.236, 0.96, 9.714], [1.625, 1.946, 12.138], [4.376, 4.826, 8.38], [3.491, 4.869, 14.586], [6.058, 4.397, 10.627], [5.982, 6.54, 12.108], [0.754, 4.637, 9.727], [0.984, 4.418, 8.137], [2.676, 1.308, 9.899], [4.17, 2.694, 11.474], [9.368, 2.627, 7.63], [6.763, 2.154, 11.77], [7.318, 6.586, 5.475], [1.026, 5.926, 5.88], [5.529, 4.662, 6.02], [3.28, 10.172, 19.28], [4.135, 6.73, 21.631], [6.622, 1.484, 23.39], [4.135, 10.229, 21.633], [7.223, 3.404, 19.266], [6.665, 6.73, 21.433], [1.418, 6.726, 21.454], [5.488, 4.712, 19.865], [6.622, 4.981, 23.388], [3.823, 1.476, 23.451], [5.224, 1.535, 19.876], [9.062, 8.478, 23.454], [1.377, 4.976, 23.41], [6.622, 8.486, 23.383], [9.392, 3.223, 21.639], [8.6, 3.204, 17.732], [9.244, 1.072, 18.087], [4.291, 3.25, 19.165], [7.329, 8.524, 18.896], [10.694, 4.935, 19.81], [8.165, 5.175, 19.317], [6.664, 10.237, 21.429], [2.674, 6.727, 23.034], [9.817, 4.998, 15.462], [1.657, 6.392, 19.412], [8.019, 8.638, 16.786], [10.51, 1.475, 21.934], [9.335, 0.302, 14.837], [7.915, 10.228, 23.018], [2.783, 1.888, 19.222], [1.419, 10.228, 21.453], [4.614, 10.465, 17.884], [2.822, 4.712, 19.181], [2.674, 3.225, 23.033], [4.986, 8.92, 19.841], [10.507, 4.974, 21.936], [7.472, 0.114, 17.207], [7.915, 6.728, 23.02], [2.674, 10.227, 23.034], [9.392, 10.226, 21.637], [10.392, 7.896, 19.749], [8.728, 6.849, 17.52], [6.667, 3.226, 21.431], [1.208, 3.11, 19.301], [0.696, 2.915, 14.437], [7.721, 1.407, 19.428], [7.915, 3.224, 23.02], [3.822, 8.477, 23.45], [5.253, 4.979, 21.914], [9.796, 4.924, 17.454], [8.522, 7.098, 19.578], [1.419, 3.221, 21.452], [4.138, 3.228, 21.635], [0.922, 8.647, 17.526], [6.317, 10.381, 19.026], [2.606, 8.101, 18.901], [5.252, 8.481, 21.912], [5.255, 1.479, 21.914], [0.778, 3.596, 17.487], [1.378, 8.478, 23.411], [9.061, 4.974, 23.452], [0.29, 0.544, 13.618], [10.508, 8.477, 21.936], [5.75, 3.264, 17.818], [10.443, 1.621, 19.691], [9.665, 9.568, 17.757], [1.379, 1.479, 23.411], [9.065, 1.474, 23.452], [0.842, 6.453, 17.632], [9.392, 6.727, 21.642], [3.821, 4.979, 23.449], [6.236, 8.278, 15.933], [1.377, 0.332, 12.356], [5.621, 3.033, 11.198], [8.933, 8.89, 15.042], [1.873, 5.311, 14.715], [4.449, 5.73, 15.543], [3.644, 7.77, 12.614], [1.31, 8.865, 15.696], [3.786, 3.311, 14.856], [10.043, 1.304, 16.302], [4.922, 6.836, 17.839], [2.449, 1.075, 15.594], [5.699, 8.858, 14.715], [1.786, 10.352, 18.026], [0.804, 7.838, 13.388], [0.44, 2.096, 13.168], [6.386, 3.467, 15.176]]}, "run_times": ["melt and quench of 2 cells with the learned potential PET-MAD, 64 runs (160 atoms): 2,158 to 6,108 s each on 4 vCPUs (AMD EPYC, Intel Xeon).", "r²SCAN relaxation, 128 runs (160 atoms): 242 to 1,417 s each on 16 vCPUs (AMD EPYC, Intel Xeon).", "HSE06 single point, 4 runs (160 atoms): 644 to 973 s each on 16 vCPUs (AMD EPYC, Intel Xeon)."]}